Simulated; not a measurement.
{"formula": "Cs2CaCdP2", "space_group": "P-4m2", "property": "orbital make-up of the electronic states", "method": {"name": "r²SCAN+rVV10, with Löwdin's projections of the states", "program": "our DFT code", "known_error": "In our tests on 61 crystals, our DFT code and VASP agreed within 0.05 eV on a centre and 1 point on a share nine times in ten, but another choice of orbitals often changes a share by 10 to 60% of itself, and typically moves a centre by 0.1 eV, or by 0.3 for an early metal's d and 0.7 for a metal's p."}, "notes": ["Our DFT code projects the states on free atoms' orbitals, made orthogonal by Löwdin's method, and our own script averages over energy, so counts and shares are approximate.", "A shell's centre is the mean energy of the middle 80% of its filled states, over all its element's atoms, and its marks are the means around their 10% and 90% points. Its count includes its share of the bonds, so a formally empty shell has one too.", "In our tests against measurement (in arXiv:1505.05245 and arXiv:2007.11150), r²SCAN put the d states of Zn and Cd 1.6 to 3.2 eV too high.", "Energies are from the valence-band top, and states are counted down to −17 eV. A shell may have gaps between its marks, so its centre is a mean and needn't be a level. Weight in a distant band can pull a mark far out, and the centre too.", "The shares of the highest filled and the lowest empty state are means over any states that are degenerate with them. Those within 0.3 eV can differ, since a flatter band nearby can outweigh that state.", "The empty d shell of Ca is projected on for the shares, and not for the counts.", "The empty d shell of Cs isn't projected on, so the other atoms' shares take in part of that weight.", "The d shell of Ca is wide enough to take in part of the neighbours' states, so its weight in the filled states can be too high.", "These states are calculated without spin–orbit coupling, which would split Cs 5p.", "The remaining notes are on the crystal's structure and ground state.", "The gap in r²SCAN+rVV10 is typically 20 to 30% too narrow, by our tests."], "caution": "Some of these results are doubtful; see the notes after them.", "structure": {"cell": {"a": 4.729, "c": 8.316}, "sites": [["Cs", "2g", 0, 0.5, 0.3638], ["Ca", "1a", 0, 0, 0], ["Cd", "1b", 0.5, 0.5, 0], ["P", "2g", 0, 0.5, 0.8195]], "relaxed_in": "r²SCAN+rVV10", "starting_structure": "a calculated one from the Open Quantum Materials Database"}, "values": {"filled_shells": {"Cs 5p": {"electrons_per_atom": 5.9, "centre_eV": -9.2, "lower_mark_eV": -9.8, "upper_mark_eV": -8.6}, "Cd 4d": {"electrons_per_atom": 10.0, "centre_eV": -7.98, "lower_mark_eV": -8.6, "upper_mark_eV": -7.4}, "P 3p": {"electrons_per_atom": 4.8, "centre_eV": -0.83, "lower_mark_eV": -2.5, "upper_mark_eV": -0.2}}, "shares_within_0.3_eV_of_the_valence_band_top_percent": {"P 3p": 82, "Ca 3d": 9, "Cd 4d": 1, "the rest": 7}, "shares_within_0.3_eV_of_the_conduction_band_bottom_percent": {"P 3p": 14, "Ca 3d": 3, "the rest": 82}, "shares_of_the_highest_filled_state_percent": {"P 3p": 78, "Ca 3d": 17, "Cd 4d": 2, "the rest": 3}, "shares_of_the_lowest_empty_state_percent": {"P 3p": 11, "Ca 3d": 2, "the rest": 87}}, "ground_state": {"method": "r²SCAN+rVV10", "program": "our DFT code", "energy_above_hull_meV_per_atom": 0, "magnetic_order": "none"}, "notes_on_the_results": {"notes": ["The highest energy at which Cs 5p holds most of the states is −8.83 eV, with no empty range between that and the next filled states.", "The rest of the states lies in shells that aren't named, such as most elements' outer s, or in no orbital, as between the atoms. At the conduction-band bottom it is so large that the named shells are a poor description. Most metals' empty p shells aren't projected on, so their neighbours' counts and shares take in part of that weight."]}, "run_times": {"this_property": ["Our DFT code, r²SCAN+rVV10 single point with density of states, 2 runs (6 atoms, 108 k-points, 1,008-point k-mesh for the density of states): 16 to 18 s each on 16 vCPUs (Intel Xeon).", "Of these, the runs added for the analysis of the shells (methods run: r²SCAN+rVV10) used 4.8 vCPU-minutes.", "Of these, the runs added for the analysis of the band edges (methods run: r²SCAN+rVV10) used 4.3 vCPU-minutes.", "A calculation may also rest on runs that weren't added for it."]}}